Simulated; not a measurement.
{"formula": "MgZnO2", "space_group": "I-42d", "property": "spin–orbit splittings at the band edges", "method": {"name": "r²SCAN with spin–orbit coupling", "program": "dft", "known_error": "In our tests on 11 semiconductors with no atom heavier than tellurium, r²SCAN's split-off energies were typically 5% under the measured ones (in Carrier and Wei, arXiv:cond-mat/0403409), while its gaps are usually too narrow, and its spin splittings have had only one test against measurement (Sakano et al., arXiv:1205.3005)."}, "notes": ["The bands, and so the gap, were made self-consistent with spin–orbit coupling, with no atom moved.", "The remaining notes are on the crystal's structure and ground state.", "The gap in r²SCAN is typically 20 to 30% too narrow, by our tests."], "caution": "The crystal's structure or ground state is in some doubt; see the notes after the results.", "values": {"r²SCAN_gap_without_the_coupling_eV": 2.57, "r²SCAN_gap_with_the_coupling_eV": 2.57, "valence_top_at": "Γ", "conduction_bottom_at": "Γ", "valence_spin_splitting_meV": 0, "valence_spin_splitting_coefficient_α_eV_Å": "under 0.05", "conduction_spin_splitting_meV": 0, "conduction_spin_splitting_coefficient_α_eV_Å": "under 0.05"}, "measured": ["Measured on Mg0.5Zn0.5O (alloy): band gap 4.5 eV (film, metastable solid solution).", "Measured on Mg0.5Zn0.5O (alloy): band gap 4.5 eV (film)."], "structure": {"cell": {"a": 4.541, "c": 9.161}, "sites": [["Mg", "4a", 0, 0, 0], ["Zn", "4b", 0, 0, 0.5], ["O", "8d", 0.2472, 0.25, 0.125]], "relaxed_in": "r²SCAN", "starting_structure": "a calculated one from the Alexandria database"}, "ground_state": {"method": "r²SCAN", "program": "dft", "energy_above_hull_meV_per_atom": 69, "magnetic_order": "none"}, "notes_on_the_results": {"notes": ["Without the coupling, the valence edge at Γ has three levels within 60 meV. With it, the second pair of levels there lies 58 meV lower than the first, and the third 67 meV lower. The closest fit to one threefold level has a split-off energy of 16 meV. That doesn't count as a value, since unrelated levels can fit so small an energy by chance.", "Without the coupling, the conduction edge isn't a threefold level that lies clear of the other bands, so it gets no split-off energy.", "Spins at the valence edge: the band's two branches lie within 1 meV of each other. Near Γ they have no splitting that is linear in k, or one with a coefficient under 0.05 eV Å.", "Spins at the conduction edge: the band's two branches lie within 1 meV of each other. Near Γ they have no splitting that is linear in k, or one with a coefficient under 0.05 eV Å.", "The remaining notes are on the crystal's structure and ground state.", "Another structure of this formula, one from the Materials Project in space group R-3m, lies 19 meV per atom below the crystal."]}, "run_times": {"this_property": ["r²SCAN+SOC single point with band energies (8 atoms, 5×5×5 k-mesh, with a search for the band edges over many further k-points): 9 s on 16 vCPUs (AMD EPYC)."]}}